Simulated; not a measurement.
{"formula": "AlSb", "space_group": "F-43m", "property": "quasiparticle band gap", "method": {"name": "G₀W₀ from r²SCAN, without phonons or spin–orbit coupling, but for the values that name the coupling", "program": "dft", "known_error": "In our tests on 16 semiconductors with heavy atoms, none an oxide, G₀W₀ from r²SCAN missed the measured band gap by 0.2 eV on average without spin–orbit coupling, and by 0.13 with it."}, "notes": ["For the gap with spin–orbit coupling, each band edge is moved as the coupling moves it in r²SCAN.", "The DFT code gives the quasiparticle levels, and our own scripts extrapolate them in plane waves and k-points and interpolate them onto a denser mesh of k-points."], "values": {"band_gap_eV": 1.99, "gap_type": "indirect", "valence_top_at": "Γ", "conduction_bottom_at": "X", "least_direct_gap_eV": 2.52, "least_direct_gap_at": "Γ", "numerical_error_eV": 0.05, "quasiparticle_weight_at_valence_top": 0.78, "quasiparticle_weight_at_conduction_bottom": 0.79, "gap_between_the_same_states_in_r²SCAN_eV": 1.51, "gap_between_the_same_states_with_bare_exchange_eV": 6.1, "band_gap_with_spin_orbit_eV": 1.78, "least_direct_gap_with_spin_orbit_eV": 2.32}, "measured": ["The measured band gap is 1.68 eV, at 27 K, taken here to be of the form with space group F-43m (quoted by Camargo-Martínez and Baquero, arXiv:1206.3780, 2012).", "The measured least direct gap is 2.39 eV, extrapolated to 0 K (quoted by Jiang et al., arXiv:1610.05784, 2016).", "A measured gap includes the effects of vibrations and of spin–orbit coupling, which usually narrow it, and an optical one is lower again by the exciton's binding. Where the gap is indirect, a value that isn't said to be direct or indirect may be the lowest direct gap.", "Measured: band gap 1.6 eV (sphalerite, 298 K).", "Measured: band gap 1.63 eV (zincblende).", "Measured: band gap 1.6 eV (zincblende, 0 K).", "Measured: smallest direct gap 2.3 eV (300 K).", "Measured: smallest direct gap 2.22 eV.", "Measured: smallest direct gap 2.39 eV (zincblende, 0 K)."], "structure": {"cell": {"a": 6.159}, "sites": [["Al", "4a", 0, 0, 0], ["Sb", "4c", 0.25, 0.25, 0.25]], "relaxed_in": "r²SCAN+rVV10", "starting_structure": "a measured one from the Crystallography Open Database"}, "ground_state": {"method": "r²SCAN+rVV10", "program": "dft", "energy_above_hull_meV_per_atom": 0, "band_gap_eV": 1.44, "band_gap_with_spin_orbit_eV": 1.23, "magnetic_order": "none"}, "notes_on_the_results": {"notes": ["G₀W₀ starts from r²SCAN without rVV10, whose gap on this structure is 1.49 eV.", "On 512 k-points, with the screening and the empty bands cut off at 100 eV, G₀W₀'s gap is an unconverged 1.84 eV. Extrapolating the mesh, from 128 and 512 points, changes that by +0.01 eV. Extrapolating the basis, by runs with harder PAW files and cutoffs of up to 600 eV on a coarser mesh, changes it by +0.14 eV. The numerical error is about ±0.05 eV, mostly from the basis."]}, "run_times": {"this_property": ["G₀W₀@r²SCAN quasiparticle energies with their ground state, 6 runs (2 atoms): from 2 s (2×2×2 k-mesh, 142 bands, 100 eV screening cutoff) to 3.9 min (2×2×2 k-mesh, 1,965 bands, 600 eV screening cutoff) on 4 vCPUs (Intel Xeon), summing to 8.9 min.", "r²SCAN+rVV10 single point with band energies, 2 runs (2 atoms, 6×6×6 k-mesh): 2 s (bands at 10 k-points) and 2 s (bands at 1 k-point) on 4 vCPUs (Intel Xeon).", "r²SCAN single point, 2 runs (2 atoms): 1 s (6×6×6 k-mesh) and 1 s (9×9×9 k-mesh) on 4 vCPUs (Intel Xeon).", "r²SCAN single point with band energies, 3 runs (2 atoms, 6×6×6 k-mesh): from 1 s (bands at 1 k-point) to 2 s (bands at 19 k-points) on 4 vCPUs (Intel Xeon), summing to 5 s.", "r²SCAN+SOC single point with band energies (2 atoms, 6×6×6 k-mesh, with a search for the band edges): 7 s on 4 vCPUs (Intel Xeon).", "Together these used 37 vCPU-minutes."]}}